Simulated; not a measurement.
{"material": "monolayer SnSe on Pt(110)", "family": "contacts to monolayer semiconductors", "design": {"channel": "SnSe", "contact": "Pt", "face": "(110)"}, "system": "monolayer SnSe on Pt(110)", "channel": "SnSe", "contact": "Pt", "contact_structure": "fcc", "contact_face": "(110)", "method": "One unstrained sheet on a slab of the contact, relaxed in r²SCAN+rVV10 by our DFT code, with 0.1 eV of Gaussian smearing, from a structure that the learned potential PET-MAD had chosen and relaxed. The Fermi level and the electrostatic potential are from r²SCAN+rVV10 single points in our DFT code. The work of separation is from r²SCAN+rVV10 single points on the whole and its two parts, in our DFT code. The free sheet's HSE06 band edges, from our DFT code, with corrections for spin–orbit coupling and the k-mesh from r²SCAN+rVV10 in VASP 6.6.1 (our patched build), are placed by the electrostatic potential at the sheet's innermost atoms. The values are the cells' weighted mean. The sheet can shift the work function even of this contact's underside, so that is taken from a single point on each bare slab, with the contact's atoms left in place, in r²SCAN+rVV10 in our DFT code. The change in the vacuum level is counted from that bare underside too, so it includes any change that the sheet makes by moving the contact's top atoms.", "check_against_measurements": {"summary": "Against published spectra of 18 monolayers on clean conductors (such as those of Bruix et al.), hole barriers were 0.20 eV off (root mean square, and 0.64 at worst), and the change from one channel to another 0.13 eV off, while three monolayer transistors' electron barriers (Xing et al. and Liu et al.) were 0.16 to 0.63 eV under the calculated ones. The change from one contact to another is much less sure: in those spectra it was 0.23 eV off, no better than predicting no change (0.20), and in devices, mostly of thicker flakes that were calculated as one sheet, it was 0.34 eV off against 0.42, a gain that rests on one laboratory's series, with only 5 of 14 large calculated changes measured at half their size or more. One more measured contact gave no result, as its relaxation didn't settle. A later comparison, with one spectrum each of MoSSe, WSSe, PtTe₂, phosphorene, arsenene and PbI₂ (such as that of Sakano et al.), was worse: their hole barriers were 0.38 eV off (0.73 for phosphorene), and a change of channel 0.41 eV, against 0.73 for predicting none. Beyond those, only the dichalcogenides of Mo and W, PtSe₂, InSe and GaSe were compared. The other properties, the metallic compounds and most of the other contacts weren't.", "properties": {"electron barrier": {"bar": "missed, with an error of 0.23 eV in a change of contact in spectra, against 0.20 for predicting no change, though it met the bar in devices and, over all the spectra, for a change of channel", "least_change_taken_as_resolved": "0.45 eV"}, "hole barrier": {"bar": "missed, with an error of 0.23 eV in a change of contact in spectra, against 0.20 for predicting no change, though it met the bar in devices and, over all the spectra, for a change of channel", "least_change_taken_as_resolved": "0.45 eV"}}, "failed": {"a barrier's change between two contacts, against spectra": "an error in a change of 0.23 eV, against a bar of 0.40 and 0.20 for predicting no change, though it beat that against devices"}}, "limits": "This is an ideal, clean and static contact to an undoped sheet, unlike a metal that is evaporated straight onto one. The free sheet's edges are moved rigidly, which leaves out the contact's screening of the gap and the mixing of their states. Barriers read from transistors can be far lower. Only pure Fe, Co and Ni have spin, and no charge density wave is looked for, though a contact's free top layer can relax into one. A thin slab's work function and the change in its vacuum level swing with its thickness, and the sheet can settle differently on each slab. Here the two slabs' changes are 0.43 eV apart (8.0% of the work function).", "caution": "Some of these results are doubtful; see the notes after them.", "definitions": "The electron barrier is the sheet's conduction edge less the Fermi level, and the hole barrier the Fermi level less its valence edge. The spacing is between the two facing planes of atoms. Each element of the sheet's lower face counts as a plane of its own, and the spacing is to the mean height of whichever lies lower. The work of separation parts the two without letting either relax.", "free_sheet": {"structure": "puckered", "lattice_A": [4.163, 4.5], "ionisation_energy_eV": 4.752, "electron_affinity_eV": 3.206}, "values": {"electron_barrier_eV": 0.684, "hole_barrier_eV": 0.861, "work_function_of_slab_underside_eV": 5.36, "vacuum_level_change_on_adding_sheet_eV": -1.223, "rigid_work_of_separation_J_per_m2": 3.265, "spacing_between_outer_planes_A": 1.648}, "cells": [{"contact_thickness": "6 planes", "contact_strains": [0.029, -0.0249], "area_A2": 131.15, "weight": 0.5, "values": {"electron_barrier_eV": 0.584, "hole_barrier_eV": 0.961, "work_function_of_slab_underside_eV": 5.451, "vacuum_level_change_on_adding_sheet_eV": -1.437, "rigid_work_of_separation_J_per_m2": 3.261, "spacing_between_outer_planes_A": 1.643}, "largest_force_eV_per_A": 0.03, "structure_from_learned_potential": {"cell_A": [[-8.326, 4.5, 0.0], [-4.163, -13.501, 0.0], [0.0, 0.0, 26.726]], "symbols": ["Sn", "Sn", "Se", "Se", "Sn", "Sn", "Se", "Se", "Sn", "Sn", "Se", "Se", "Sn", "Sn", "Se", "Se", "Sn", "Sn", "Se", "Se", "Sn", "Sn", "Se", "Se", "Sn", "Sn", "Se", "Se", "Pt", "Pt", "Pt", "Pt", "Pt", "Pt", "Pt", "Pt", "Pt", "Pt", "Pt", "Pt", "Pt", "Pt", "Pt", "Pt", "Pt", "Pt", "Pt", "Pt", "Pt", "Pt", "Pt", "Pt", "Pt", "Pt", "Pt", "Pt", "Pt", "Pt", "Pt", "Pt", "Pt", "Pt", "Pt", "Pt", "Pt", "Pt", "Pt", "Pt", "Pt", "Pt", "Pt", "Pt", "Pt", "Pt", "Pt", "Pt", "Pt", "Pt", "Pt", "Pt", "Pt", "Pt", "Pt", "Pt", "Pt", "Pt", "Pt", "Pt", "Pt", "Pt", "Pt", "Pt", "Pt", "Pt", "Pt", "Pt", "Pt", "Pt", "Pt", "Pt"], "positions_A": [[-16.142, -13.706, 15.34], [-15.024, -13.705, 19.726], [-16.898, -15.204, 18.358], [-15.261, -12.318, 17.507], [-16.898, -10.148, 16.108], [-14.783, -7.857, 18.839], [-17.038, -9.546, 18.687], [-15.204, -7.753, 16.075], [-17.104, -5.953, 15.571], [-14.659, -3.668, 18.55], [-17.282, -5.614, 18.231], [-14.476, -3.369, 15.705], [-12.865, -14.697, 16.084], [-10.68, -12.149, 18.964], [-12.838, -14.967, 18.73], [-11.248, -12.49, 16.311], [-13.396, -10.933, 15.417], [-10.904, -8.153, 18.474], [-12.984, -9.792, 18.258], [-10.94, -7.88, 15.648], [-12.624, -5.685, 15.579], [-10.42, -3.926, 18.773], [-12.686, -5.639, 18.22], [-10.069, -3.632, 16.075], [-8.038, -5.57, 15.651], [-6.12, -4.061, 18.947], [-8.21, -5.731, 18.397], [-6.388, -2.981, 16.432], [-6.534, 2.16, 14.119], [-7.956, -2.219, 13.823], [-4.888, -0.036, 13.843], [-9.471, -6.831, 13.961], [-6.189, -4.318, 14.347], [-3.176, -2.291, 14.056], [0.125, 0.01, 13.987], [-7.527, -8.918, 13.967], [-4.621, -6.778, 14.05], [-1.384, -4.475, 13.995], [-5.914, -11.336, 13.97], [-2.751, -8.925, 13.972], [-0.662, -2.235, 12.565], [-2.114, -6.726, 12.557], [-7.294, 0.03, 12.527], [-3.484, -11.238, 12.513], [-8.644, -4.52, 12.596], [-5.544, -2.293, 12.538], [-2.401, -0.041, 12.56], [-10.014, -9.076, 12.538], [-6.951, -6.66, 12.57], [-3.876, -4.525, 12.532], [-4.141, 2.25, 12.566], [-5.186, -8.996, 12.53], [-3.122, -2.25, 11.159], [-4.51, -6.75, 11.159], [-1.388, -4.5, 11.159], [-5.898, -11.251, 11.159], [-2.775, -9.0, 11.159], [-7.979, -2.25, 11.159], [-4.857, 0.0, 11.159], [0.0, 0.0, 11.159], [-9.367, -6.75, 11.159], [-6.245, -4.5, 11.159], [-6.592, 2.25, 11.159], [-7.632, -9.0, 11.159], [-5.551, -2.25, 9.706], [-6.939, -6.75, 9.706], [-3.816, -4.5, 9.706], [-4.163, 2.25, 9.706], [-5.204, -9.0, 9.706], [-2.082, -6.75, 9.706], [-7.286, 0.0, 9.706], [-2.428, 0.0, 9.706], [-3.469, -11.251, 9.706], [-8.673, -4.5, 9.706], [-0.694, -2.25, 9.706], [-10.061, -9.0, 9.706], [-7.979, -2.25, 8.215], [-9.367, -6.75, 8.215], [-6.245, -4.5, 8.215], [-6.592, 2.25, 8.215], [-7.632, -9.0, 8.215], [-4.51, -6.75, 8.215], [-1.388, -4.5, 8.215], [-4.857, 0.0, 8.215], [-5.898, -11.251, 8.215], [-2.775, -9.0, 8.215], [-3.122, -2.25, 8.215], [0.0, 0.0, 8.215], [-2.082, -6.75, 7.0], [-3.469, -11.251, 7.0], [-8.673, -4.5, 7.0], [-0.694, -2.25, 7.0], [-10.061, -9.0, 7.0], [-6.939, -6.75, 7.0], [-3.816, -4.5, 7.0], [-7.286, 0.0, 7.0], [-4.163, 2.25, 7.0], [-5.204, -9.0, 7.0], [-5.551, -2.25, 7.0], [-2.428, 0.0, 7.0]]}, "structure_after_dft": {"cell_A": [[-8.326, 4.5, 0.0], [-4.163, -13.501, 0.0], [0.0, 0.0, 26.726]], "symbols": ["Sn", "Sn", "Se", "Se", "Sn", "Sn", "Se", "Se", "Sn", "Sn", "Se", "Se", "Sn", "Sn", "Se", "Se", "Sn", "Sn", "Se", "Se", "Sn", "Sn", "Se", "Se", "Sn", "Sn", "Se", "Se", "Pt", "Pt", "Pt", "Pt", "Pt", "Pt", "Pt", "Pt", "Pt", "Pt", "Pt", "Pt", "Pt", "Pt", "Pt", "Pt", "Pt", "Pt", "Pt", "Pt", "Pt", "Pt", "Pt", "Pt", "Pt", "Pt", "Pt", "Pt", "Pt", "Pt", "Pt", "Pt", "Pt", "Pt", "Pt", "Pt", "Pt", "Pt", "Pt", "Pt", "Pt", "Pt", "Pt", "Pt", "Pt", "Pt", "Pt", "Pt", "Pt", "Pt", "Pt", "Pt", "Pt", "Pt", "Pt", "Pt", "Pt", "Pt", "Pt", "Pt", "Pt", "Pt", "Pt", "Pt", "Pt", "Pt", "Pt", "Pt", "Pt", "Pt", "Pt", "Pt"], "positions_A": [[-16.144, -13.7, 15.309], [-15.045, -13.695, 19.654], [-16.864, -15.168, 18.176], [-15.205, -12.234, 17.437], [-16.855, -10.165, 16.102], [-14.68, -7.816, 18.838], [-16.977, -9.492, 18.68], [-15.143, -7.791, 16.078], [-17.03, -6.047, 15.452], [-14.617, -3.66, 18.487], [-17.227, -5.563, 18.102], [-14.5, -3.335, 15.666], [-12.819, -14.686, 16.052], [-10.567, -12.078, 18.951], [-12.864, -14.96, 18.704], [-11.226, -12.507, 16.341], [-13.376, -11.004, 15.354], [-10.832, -8.127, 18.431], [-12.913, -9.75, 18.22], [-10.941, -7.861, 15.616], [-12.602, -5.689, 15.513], [-10.385, -3.937, 18.758], [-12.663, -5.606, 18.152], [-10.044, -3.618, 16.058], [-8.036, -5.56, 15.597], [-6.09, -4.122, 18.932], [-8.2, -5.726, 18.359], [-6.343, -2.965, 16.462], [-6.551, 2.124, 14.119], [-7.998, -2.18, 13.783], [-4.878, -0.072, 13.831], [-9.468, -6.825, 13.926], [-6.196, -4.262, 14.356], [-3.19, -2.279, 13.989], [0.114, -0.006, 13.98], [-7.544, -8.895, 13.911], [-4.614, -6.766, 14.018], [-1.384, -4.455, 13.966], [-5.902, -11.372, 13.953], [-2.738, -8.884, 13.954], [-0.654, -2.236, 12.544], [-2.112, -6.712, 12.52], [-7.286, 0.026, 12.5], [-3.485, -11.241, 12.5], [-8.636, -4.509, 12.585], [-5.567, -2.285, 12.512], [-2.411, -0.045, 12.523], [-10.037, -9.085, 12.532], [-6.937, -6.64, 12.558], [-3.886, -4.524, 12.523], [-4.148, 2.244, 12.558], [-5.183, -9.001, 12.515], [-3.122, -2.25, 11.137], [-4.51, -6.75, 11.137], [-1.388, -4.5, 11.137], [-5.898, -11.251, 11.137], [-2.775, -9.0, 11.137], [-7.979, -2.25, 11.137], [-4.857, 0.0, 11.137], [0.0, 0.0, 11.137], [-9.367, -6.75, 11.137], [-6.245, -4.5, 11.137], [-6.592, 2.25, 11.137], [-7.632, -9.0, 11.137], [-5.551, -2.25, 9.746], [-6.939, -6.75, 9.746], [-3.816, -4.5, 9.746], [-4.163, 2.25, 9.746], [-5.204, -9.0, 9.746], [-2.082, -6.75, 9.746], [-7.286, 0.0, 9.746], [-2.428, 0.0, 9.746], [-3.469, -11.251, 9.746], [-8.673, -4.5, 9.746], [-0.694, -2.25, 9.746], [-10.061, -9.0, 9.746], [-7.979, -2.25, 8.26], [-9.367, -6.75, 8.26], [-6.245, -4.5, 8.26], [-6.592, 2.25, 8.26], [-7.632, -9.0, 8.26], [-4.51, -6.75, 8.26], [-1.388, -4.5, 8.26], [-4.857, 0.0, 8.26], [-5.898, -11.251, 8.26], [-2.775, -9.0, 8.26], [-3.122, -2.25, 8.26], [0.0, 0.0, 8.26], [-2.082, -6.75, 7.058], [-3.469, -11.251, 7.058], [-8.673, -4.5, 7.058], [-0.694, -2.25, 7.058], [-10.061, -9.0, 7.058], [-6.939, -6.75, 7.058], [-3.816, -4.5, 7.058], [-7.286, 0.0, 7.058], [-4.163, 2.25, 7.058], [-5.204, -9.0, 7.058], [-5.551, -2.25, 7.058], [-2.428, 0.0, 7.058]]}}, {"contact_thickness": "7 planes", "contact_strains": [0.029, -0.0249], "area_A2": 131.15, "weight": 0.5, "values": {"electron_barrier_eV": 0.785, "hole_barrier_eV": 0.76, "work_function_of_slab_underside_eV": 5.269, "vacuum_level_change_on_adding_sheet_eV": -1.009, "rigid_work_of_separation_J_per_m2": 3.269, "spacing_between_outer_planes_A": 1.652}, "largest_force_eV_per_A": 0.015, "structure_from_learned_potential": {"cell_A": [[-8.326, 4.5, 0.0], [-4.163, -13.501, 0.0], [0.0, 0.0, 28.407]], "symbols": ["Sn", "Sn", "Se", "Se", "Sn", "Sn", "Se", "Se", "Sn", "Sn", "Se", "Se", "Sn", "Sn", "Se", "Se", "Sn", "Sn", "Se", "Se", "Sn", "Sn", "Se", "Se", "Sn", "Sn", "Se", "Se", "Pt", "Pt", "Pt", "Pt", "Pt", "Pt", "Pt", "Pt", "Pt", "Pt", "Pt", "Pt", "Pt", "Pt", "Pt", "Pt", "Pt", "Pt", "Pt", "Pt", "Pt", "Pt", "Pt", "Pt", "Pt", "Pt", "Pt", "Pt", "Pt", "Pt", "Pt", "Pt", "Pt", "Pt", "Pt", "Pt", "Pt", "Pt", "Pt", "Pt", "Pt", "Pt", "Pt", "Pt", "Pt", "Pt", "Pt", "Pt", "Pt", "Pt", "Pt", "Pt", "Pt", "Pt", "Pt", "Pt", "Pt", "Pt", "Pt", "Pt", "Pt", "Pt", "Pt", "Pt", "Pt", "Pt", "Pt", "Pt", "Pt", "Pt", "Pt", "Pt", "Pt", "Pt", "Pt", "Pt", "Pt", "Pt", "Pt", "Pt", "Pt", "Pt", "Pt", "Pt"], "positions_A": [[-14.589, -9.264, 16.7], [-13.083, -9.657, 21.407], [-15.218, -11.172, 20.883], [-13.08, -8.725, 18.922], [-15.547, -5.746, 17.542], [-13.229, -3.908, 20.176], [-15.088, -6.076, 20.189], [-13.83, -3.406, 17.477], [-15.813, -1.634, 16.927], [-13.564, 0.642, 19.894], [-15.661, -1.168, 19.586], [-13.006, 1.035, 17.112], [-11.201, -10.144, 17.619], [-9.004, -9.219, 21.003], [-10.869, -11.192, 20.407], [-9.215, -8.512, 18.445], [-11.784, -6.513, 16.78], [-9.38, -3.889, 19.812], [-11.341, -5.696, 19.463], [-9.556, -3.362, 17.019], [-11.305, -1.145, 17.015], [-9.401, 0.27, 20.277], [-11.477, -1.422, 19.619], [-8.869, 1.02, 17.618], [-6.967, -0.737, 16.94], [-4.864, 0.04, 20.42], [-6.853, -1.566, 19.498], [-4.359, 0.847, 17.823], [-6.57, 2.277, 15.274], [-8.08, -2.358, 15.34], [-4.97, 0.03, 15.511], [-9.447, -6.833, 15.41], [-6.171, -4.461, 15.439], [-3.223, -2.261, 15.474], [0.226, 0.087, 15.455], [-7.634, -9.03, 15.275], [-4.53, -6.856, 15.384], [-1.384, -4.4, 15.429], [-5.827, -11.291, 15.542], [-2.648, -8.952, 15.337], [-0.736, -2.173, 14.034], [-2.122, -6.675, 13.949], [-7.328, 0.001, 13.991], [-3.467, -11.218, 13.918], [-8.597, -4.574, 13.95], [-5.589, -2.214, 13.986], [-2.47, -0.005, 13.995], [-10.005, -9.017, 13.932], [-6.921, -6.757, 14.013], [-3.828, -4.485, 13.976], [-4.113, 2.202, 14.013], [-5.188, -9.042, 13.979], [-3.122, -2.25, 12.54], [-4.51, -6.75, 12.54], [-1.388, -4.5, 12.54], [-5.898, -11.251, 12.54], [-2.775, -9.0, 12.54], [-7.979, -2.25, 12.54], [-4.857, 0.0, 12.54], [0.0, 0.0, 12.54], [-9.367, -6.75, 12.54], [-6.245, -4.5, 12.54], [-6.592, 2.25, 12.54], [-7.632, -9.0, 12.54], [-5.551, -2.25, 11.132], [-6.939, -6.75, 11.132], [-3.816, -4.5, 11.132], [-4.163, 2.25, 11.132], [-5.204, -9.0, 11.132], [-2.082, -6.75, 11.132], [-7.286, 0.0, 11.132], [-2.428, 0.0, 11.132], [-3.469, -11.251, 11.132], [-8.673, -4.5, 11.132], [-0.694, -2.25, 11.132], [-10.061, -9.0, 11.132], [-7.979, -2.25, 9.709], [-9.367, -6.75, 9.709], [-6.245, -4.5, 9.709], [-6.592, 2.25, 9.709], [-7.632, -9.0, 9.709], [-4.51, -6.75, 9.709], [-1.388, -4.5, 9.709], [-4.857, 0.0, 9.709], [-5.898, -11.251, 9.709], [-2.775, -9.0, 9.709], [-3.122, -2.25, 9.709], [0.0, 0.0, 9.709], [-2.082, -6.75, 8.21], [-3.469, -11.251, 8.21], [-8.673, -4.5, 8.21], [-0.694, -2.25, 8.21], [-10.061, -9.0, 8.21], [-6.939, -6.75, 8.21], [-3.816, -4.5, 8.21], [-7.286, 0.0, 8.21], [-4.163, 2.25, 8.21], [-5.204, -9.0, 8.21], [-5.551, -2.25, 8.21], [-2.428, 0.0, 8.21], [-4.51, -6.75, 7.0], [-5.898, -11.251, 7.0], [-2.775, -9.0, 7.0], [-3.122, -2.25, 7.0], [0.0, 0.0, 7.0], [-9.367, -6.75, 7.0], [-6.245, -4.5, 7.0], [-1.388, -4.5, 7.0], [-6.592, 2.25, 7.0], [-7.632, -9.0, 7.0], [-7.979, -2.25, 7.0], [-4.857, 0.0, 7.0]]}, "structure_after_dft": {"cell_A": [[-8.326, 4.5, 0.0], [-4.163, -13.501, 0.0], [0.0, 0.0, 28.407]], "symbols": ["Sn", "Sn", "Se", "Se", "Sn", "Sn", "Se", "Se", "Sn", "Sn", "Se", "Se", "Sn", "Sn", "Se", "Se", "Sn", "Sn", "Se", "Se", "Sn", "Sn", "Se", "Se", "Sn", "Sn", "Se", "Se", "Pt", "Pt", "Pt", "Pt", "Pt", "Pt", "Pt", "Pt", "Pt", "Pt", "Pt", "Pt", "Pt", "Pt", "Pt", "Pt", "Pt", "Pt", "Pt", "Pt", "Pt", "Pt", "Pt", "Pt", "Pt", "Pt", "Pt", "Pt", "Pt", "Pt", "Pt", "Pt", "Pt", "Pt", "Pt", "Pt", "Pt", "Pt", "Pt", "Pt", "Pt", "Pt", "Pt", "Pt", "Pt", "Pt", "Pt", "Pt", "Pt", "Pt", "Pt", "Pt", "Pt", "Pt", "Pt", "Pt", "Pt", "Pt", "Pt", "Pt", "Pt", "Pt", "Pt", "Pt", "Pt", "Pt", "Pt", "Pt", "Pt", "Pt", "Pt", "Pt", "Pt", "Pt", "Pt", "Pt", "Pt", "Pt", "Pt", "Pt", "Pt", "Pt", "Pt", "Pt"], "positions_A": [[-14.625, -9.253, 16.659], [-12.987, -9.625, 21.33], [-15.145, -11.107, 20.754], [-13.04, -8.635, 18.857], [-15.493, -5.67, 17.496], [-13.18, -3.843, 20.167], [-15.038, -6.088, 20.11], [-13.812, -3.365, 17.492], [-15.793, -1.612, 16.875], [-13.575, 0.661, 19.884], [-15.647, -1.094, 19.519], [-13.053, 1.062, 17.089], [-11.193, -10.104, 17.572], [-8.995, -9.311, 20.949], [-10.899, -11.211, 20.266], [-9.196, -8.5, 18.427], [-11.784, -6.56, 16.74], [-9.342, -3.799, 19.774], [-11.283, -5.61, 19.465], [-9.565, -3.326, 17.014], [-11.356, -1.103, 16.953], [-9.383, 0.223, 20.268], [-11.509, -1.384, 19.575], [-8.941, 1.033, 17.62], [-7.018, -0.61, 16.827], [-4.75, 0.033, 20.331], [-6.771, -1.478, 19.39], [-4.356, 0.931, 17.75], [-6.582, 2.284, 15.253], [-8.055, -2.382, 15.329], [-4.935, 0.052, 15.452], [-9.444, -6.796, 15.376], [-6.179, -4.446, 15.382], [-3.243, -2.258, 15.412], [0.166, 0.063, 15.376], [-7.646, -9.036, 15.217], [-4.524, -6.909, 15.353], [-1.419, -4.377, 15.386], [-5.836, -11.285, 15.498], [-2.656, -8.964, 15.352], [-0.721, -2.193, 13.968], [-2.099, -6.713, 13.919], [-7.328, 0.002, 13.964], [-3.468, -11.216, 13.908], [-8.622, -4.558, 13.914], [-5.591, -2.212, 13.946], [-2.462, 0.004, 13.952], [-10.031, -9.007, 13.912], [-6.933, -6.756, 13.978], [-3.818, -4.51, 13.938], [-4.13, 2.226, 13.96], [-5.212, -9.053, 13.938], [-3.122, -2.25, 12.536], [-4.51, -6.75, 12.536], [-1.388, -4.5, 12.536], [-5.898, -11.251, 12.536], [-2.775, -9.0, 12.536], [-7.979, -2.25, 12.536], [-4.857, 0.0, 12.536], [0.0, 0.0, 12.536], [-9.367, -6.75, 12.536], [-6.245, -4.5, 12.536], [-6.592, 2.25, 12.536], [-7.632, -9.0, 12.536], [-5.551, -2.25, 11.129], [-6.939, -6.75, 11.129], [-3.816, -4.5, 11.129], [-4.163, 2.25, 11.129], [-5.204, -9.0, 11.129], [-2.082, -6.75, 11.129], [-7.286, 0.0, 11.129], [-2.428, 0.0, 11.129], [-3.469, -11.251, 11.129], [-8.673, -4.5, 11.129], [-0.694, -2.25, 11.129], [-10.061, -9.0, 11.129], [-7.979, -2.25, 9.761], [-9.367, -6.75, 9.761], [-6.245, -4.5, 9.761], [-6.592, 2.25, 9.761], [-7.632, -9.0, 9.761], [-4.51, -6.75, 9.761], [-1.388, -4.5, 9.761], [-4.857, 0.0, 9.761], [-5.898, -11.251, 9.761], [-2.775, -9.0, 9.761], [-3.122, -2.25, 9.761], [0.0, 0.0, 9.761], [-2.082, -6.75, 8.269], [-3.469, -11.251, 8.269], [-8.673, -4.5, 8.269], [-0.694, -2.25, 8.269], [-10.061, -9.0, 8.269], [-6.939, -6.75, 8.269], [-3.816, -4.5, 8.269], [-7.286, 0.0, 8.269], [-4.163, 2.25, 8.269], [-5.204, -9.0, 8.269], [-5.551, -2.25, 8.269], [-2.428, 0.0, 8.269], [-4.51, -6.75, 7.066], [-5.898, -11.251, 7.066], [-2.775, -9.0, 7.066], [-3.122, -2.25, 7.066], [0.0, 0.0, 7.066], [-9.367, -6.75, 7.066], [-6.245, -4.5, 7.066], [-1.388, -4.5, 7.066], [-6.592, 2.25, 7.066], [-7.632, -9.0, 7.066], [-7.979, -2.25, 7.066], [-4.857, 0.0, 7.066]]}}], "notes_on_the_results": {"notes": ["in the first cell, the contact's top atoms have rearranged, by up to 0.44 Å over the learned potential's relaxation and DFT's, while the slab's underside was held flat, so the barriers and the step in the vacuum level include any change that this makes in the contact", "in the first cell, the atoms of the sheet's lowest plane lie from 1.33 to 2.12 Å over the contact's top plane, and the barriers are means over places that differ by up to 0.35 eV", "in the second cell, the atoms of the sheet's lowest plane lie from 1.29 to 2.21 Å over the contact's top plane, and the barriers are means over places that differ by up to 0.48 eV", "a bond in the sheet has changed by over 10%, so the barriers only say where the free sheet's edges would lie"]}, "run_times": ["starting structure from the learned potential PET-MAD, 2 runs (100 to 112 atoms): 157 to 189 s each on 16 vCPUs (AMD EPYC).", "r²SCAN+rVV10 relaxation in our DFT code, 2 runs (100 to 112 atoms): 646 to 815 s each on 60 vCPUs (Intel Xeon).", "r²SCAN+rVV10 single point in our DFT code, 2 runs (100 to 112 atoms): 277 to 325 s each on 60 vCPUs (Intel Xeon).", "r²SCAN+rVV10 single points on the whole and its two parts in our DFT code, 2 runs (100 to 112 atoms): 399 to 492 s each on 60 vCPUs (Intel Xeon).", "single point in r²SCAN+rVV10, in our DFT code, 2 runs (72 to 84 atoms): 121 to 373 s each on 16 vCPUs (AMD EPYC, Intel Xeon)."]}